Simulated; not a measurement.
{"formula": "V2Fe3Ru3", "space_group": "R3m", "property": "Bader charges", "method": {"name": "r²SCAN, with Bader's analysis of the density", "program": "our DFT code", "known_error": "In our tests on over 100 crystals, our DFT code's and VASP's mean charges of an element differed by 0.01 e in the median, and by about 0.3 e at most, in perchlorates, where our DFT code's match a calculation with all the electrons."}, "notes": ["Sites are numbered by element in the order of the structure's list, and are given only where an element's atoms differ by 0.05 e or more.", "A Bader charge is not an oxidation state: in a salt it's usually smaller, and in an alloy it also counts how the atoms share the space.", "Our own script averages the atoms' charges, and gives any maximum of the density on a bond between two like atoms of a non-metal or metalloid to those atoms.", "Electrons between the atoms, as in an electride, count as an atom's unless the density has a maximum there.", "The remaining notes are on the crystal's structure and ground state.", "r²SCAN puts the magnetic metals Cr, Fe and Co too low in energy beside many of their compounds, so one that has been made can seem unstable, most of all where that element is among its competing phases.", "r²SCAN can give a metal moments that are too large, or that the real one lacks, and can choose the wrong order."], "caution": "The crystal's structure or ground state is in some doubt; see the notes after the results.", "structure": {"cell": {"a": 4.186, "c": 20.489}, "sites": [["V", "3a", 0, 0, 0], ["V", "3a", 0, 0, 0.4983], ["Fe", "3a", 0, 0, 0.124], ["Fe", "3a", 0, 0, 0.2469], ["Fe", "3a", 0, 0, 0.7507], ["Ru", "3a", 0, 0, 0.3748], ["Ru", "3a", 0, 0, 0.6246], ["Ru", "3a", 0, 0, 0.8736]], "relaxed_in": "r²SCAN", "starting_structure": "a calculated one from the Alexandria database"}, "values": {"mean_charges_e": {"V": 1.1, "Fe": 0.17, "Ru": -0.91}, "charges_of_unlike_sites_e": {"V1": 1.13, "V2": 1.07, "Fe1": -0.18, "Fe2": 0.41, "Fe3": 0.29, "Ru1": -0.94, "Ru2": -0.82, "Ru3": -0.96}, "mean_basin_volumes_Å3": {"V": 9.4, "Fe": 11.3, "Ru": 16.9}}, "ground_state": {"method": "r²SCAN", "program": "our DFT code", "energy_above_hull_meV_per_atom": 15, "magnetic_order": "ferrimagnetic"}, "notes_on_the_results": {"notes": ["The remaining notes are on the crystal's structure and ground state.", "The ground state leaves out spin–orbit coupling, which is strong on Ru, and can change or remove the moments, and with them the order and any gap."]}, "run_times": {"this_property": ["Our DFT code, r²SCAN single point with Bader charges (8 atoms, 864 k-points, spin-polarised): 2.5 min on 4 vCPUs (AMD EPYC)."]}}